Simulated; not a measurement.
{"formula": "MgZr2N", "space_group": "R-3m", "property": "Raman spectrum", "method": {"name": "harmonic modes at Γ, from force constants by perturbation theory in r²SCAN", "program": "The DFT code, with our own scripts for the modes and their symmetries", "known_error": "In our tests on 8 metals, half of 23 measured Raman lines were met within 2.1%, but three were 13 to 15% off."}, "notes": ["The lines' areas aren't calculated.", "The k-points can move a metal's low modes far: in our tests a denser mesh raised one by half in one metal, and made a large imaginary one real in another."], "caution": "Some of these results are doubtful; see the notes after them.", "values": {"lines_allowed_by_symmetry": 2, "strongest_line_cm-1": null, "strongest_line_percent_of_area": null, "strongest_line_efficiency_1e-9_per_cm_per_sr": null, "total_efficiency_1e-9_per_cm_per_sr": null, "lines": [{"frequency_cm-1": 156, "symmetry": "Eg", "kinetic_energy_and_motion": "Zr 100%"}, {"frequency_cm-1": 205, "symmetry": "A1g", "kinetic_energy_and_motion": "Zr 100%"}], "optical_modes_by_where_symmetry_allows_them": {"Raman": "A1g + Eg", "infrared": "2A2u + 2Eu"}}, "structure": {"cell": {"a": 3.291, "c": 23.087}, "sites": [["Mg", "3a", 0, 0, 0], ["Zr", "6c", 0, 0, 0.2197], ["N", "3b", 0, 0, 0.5]], "relaxed_in": "r²SCAN", "starting_structure": "a calculated one from the Alexandria database"}, "ground_state": {"method": "r²SCAN", "program": "dft", "energy_above_hull_meV_per_atom": 62, "magnetic_order": "none"}, "notes_on_the_results": {"notes": ["In r²SCAN the crystal has no gap, so any laser would be in resonance.", "A separate calculation of its harmonic spectrum, by frozen waves, found no imaginary mode at its own wavevectors.", "The remaining notes are on the crystal's structure and ground state.", "The crystal's relaxation began in space group C2/m with 4 atoms in the primitive cell, and ended within 0.03 Å of the higher symmetry of space group R-3m."]}, "run_times": {"this_property": ["r²SCAN DFPT Γ-point phonons with their ground state (4 atoms, 2,800 k-points): 12 min on 16 vCPUs (Intel Xeon)."]}}